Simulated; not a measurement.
{"step": "Al(CH3CH(CH2)CH3)2(Me-amd)* → Al(CH3CH(CH2)CH3)2* + Me-amd*", "abbreviations": {"CH3CH(CH2)CH3": "isobutyl, C4H9", "Me-amd": "N,N'-dimethylacetamidinate, C4H9N2"}, "face": "RuAl(100)", "about": "Part of a network of reactions for the thermal atomic layer deposition of RuAl on itself. The slab was cut from the crystal at rev-vdW-DF2's lattice (a = 2.993 Å), and is 8.8 Å thick, with its lowest 57% of atoms held and Al outermost. In rev-vdW-DF2 it had the lowest surface energy of 8 endings of 5 low-index faces that aren't polar, each in its smallest cell, at chemical potentials midway between those of the film's equilibria with its two neighbouring solids. In rev-vdW-DF2's tests of this slab with Cl, CO and an adatom, a finer k-mesh than the energies' moved an energy of adsorption by up to 0.02 eV (0.9%), a wider cell (where the site was the same) by 0.02 eV (0.9%), and more held layers by 0.02 eV (1.2%), where the percentages are of those energies' mean size.", "method": "Plane-wave PAW DFT in our DFT code. rev-vdW-DF2 made the structures and vibrations, from starts that learned potentials proposed, and r²SCAN+rVV10, optB88-vdW and RPBE are single points on those structures. optB88-vdW is close kin to rev-vdW-DF2, so their agreement shows little, and RPBE has no dispersion, so it binds large fragments too weakly. A star marks what is adsorbed. Each fragment is alone in its cell on a clean face, where a film that grows is crowded and rough. Energies are electronic, with no zero-point energy unless they say so. The slab is Al72Ru54, with its lowest 72 atoms held, in a cell of 1.61 nm² by 30 Å, with a dipole correction. Its k-mesh is 2×2 shifted for structures and 3×3 for energies, which are extrapolated from a Gaussian smearing of 0.2 eV. Each energy had a search for lower electronic states. rev-vdW-DF2's also tested for a magnet, and the other methods have spin only where it found one. Wavenumbers are with the slab held still, so by the reduced mass the stretch of a bond to one of its atoms is too low, by up to about half where that atom is much the lighter. Reactants and products are each at their lowest found, and apart, from runs that aren't among those timed here. Free molecules and solids were relaxed in rev-vdW-DF2 too, in cells and meshes of their own, and each method has one cutoff for them and the slab. Atoms count as bonded within 1.22 times the sum of their covalent radii plus 0.1 Å, and hollows of different stacking aren't told apart.", "search": "The learned potential PET-MAD began 32 scans, and refined the lowest, which it also tried at 24 other places. Another learned potential climbed from 32 copies of the lowest tops. DFT tried 4 of the lowest paths, and a lower one may exist. Moves between sites and conformers are taken to be faster than the step. One calculator jumped between all these structures, which is the likely cause of any warning on its trajectory's energy.", "known_errors": ["Against 15 barriers of small molecules on Ru, Rh, Ir and NiAl, derived from measurements (three are those of functionals that match molecular beams, one of them RPBE), the mean absolute error was 0.41 eV (46% of the mean size) in rev-vdW-DF2, 0.50 (55%) in r²SCAN+rVV10, 0.35 (39%) in optB88-vdW and 0.16 (18%) in RPBE. On average rev-vdW-DF2 put the 7 from the gas 0.56 eV (77%) too low, the 5 splittings on the surface 0.29 eV (31%) too low and the 3 recombinations 0.28 eV (22%) too high. In rev-vdW-DF2, 29 differences between them of over 0.2 eV (0.87 on average) were 58% off, and 86% had the right sign. So rev-vdW-DF2 missed our pass mark (0.2 eV and 25%, with differences under 50% off and 85% right in sign). RPBE met it. Trends between faces are barely tested. No measured case had a halogen, a precursor or a large ligand, or was on Mo or a silicide.", "In all 26 whole reactions that were checked against tabulated enthalpies (of metal halides, carbonyls and RuO₄), all four methods put the way from the gaseous precursor to the film too far uphill, by a mean 1.6 to 1.9 eV a molecule (47% to 57% of the mean size). Their spread doesn't show this error, and how it's shared among the steps is unknown.", "A random 162 steps were searched again on PET-MAD alone, about three times as hard and from another seed. In rev-vdW-DF2 its top was over 0.1 eV lower (about 14% of a typical barrier) in 24, and that much higher in 11. Only 10 of the lower ones were converged saddles that lead to the products, and those were at most 0.5 eV lower.", "As a test of the program alone, VASP made r²SCAN+rVV10 single points on the same structures for 1099 steps of smaller fragments without spin. Its barriers differed from our DFT code's by a mean 0.004 eV (0.6% of their mean size), and by at most 0.03."], "outcome": "In DFT a rough band between a minimum of the reactants and one of the products showed no saddle above both, so the top is the highest minimum on it.", "top_above_the_reactants_eV": {"rev-vdW-DF2": 0.18, "r²SCAN+rVV10": 0.42, "optB88-vdW": 0.1, "RPBE": -0.03, "range": "0.45 eV, 247% of their mean size (0.32 eV without RPBE)"}, "top_above_the_free_molecule_eV": {"rev-vdW-DF2": -1.68, "r²SCAN+rVV10": -1.52, "optB88-vdW": -1.89, "RPBE": 0.25, "range": "2.14 eV, 160% of their mean size (0.37 eV without RPBE)", "signs": "differ, but only by RPBE's"}, "reaction_energy_eV": {"rev-vdW-DF2": -0.11, "r²SCAN+rVV10": -0.05, "optB88-vdW": -0.09, "RPBE": -0.55, "range": "0.50 eV, 250% of their mean size (0.06 eV without RPBE)", "signs": "agree"}, "rates": {"about": "By transition-state theory, at kT/h over the highest in free energy of the top and the two sides, with no tunnelling, diffusion or count of equivalent paths. Where two fragments meet, a constant is per site, and is to be multiplied by both coverages. The adsorbate's atoms vibrate harmonically on a rigid slab, with imaginary modes and those under 50 cm⁻¹ raised to that, which understates the entropy of what is loosely bound.", "°C": [200, 300, 400], "forward": {"rev-vdW-DF2_zero_point_change_to_the_top_eV": -0.02, "rev-vdW-DF2_prefactor_over_the_top_at_300_°C_per_s": "7.0e+13", "log10_rate_constant_per_s": {"rev-vdW-DF2": [12.0, 12.4, 12.7], "r²SCAN+rVV10": [9.6, 10.4, 11.0], "optB88-vdW": [13.0, 13.1, 13.1], "RPBE": [13.0, 13.1, 13.1], "range": [3.4, 2.7, 2.1], "range_without_RPBE": [3.4, 2.7, 2.1]}}, "backward": {"rev-vdW-DF2_zero_point_change_to_the_top_eV": 0.01, "rev-vdW-DF2_prefactor_over_the_top_at_300_°C_per_s": "5.1e+12", "log10_rate_constant_per_s": {"rev-vdW-DF2": [9.4, 10.1, 10.5], "r²SCAN+rVV10": [7.6, 8.5, 9.2], "optB88-vdW": [10.6, 10.9, 11.1], "RPBE": [5.6, 6.8, 7.6], "range": [5.0, 4.1, 3.5], "range_without_RPBE": [3.0, 2.4, 1.9]}}, "from_the_gas": {"about": "Of an ideal gas that is trapped at every collision, and then either leaves or takes this step, on 15 sites a nm².", "collisions_per_site_and_s_at_10_Pa": [5400.0, 4900.0, 4500.0], "log10_chance_per_collision": {"rev-vdW-DF2": [0.0, 0.0, 0.0], "r²SCAN+rVV10": [0.0, 0.0, 0.0], "optB88-vdW": [0.0, 0.0, 0.0], "RPBE": [-11.6, -10.8, -10.3], "range": [11.6, 10.8, 10.3], "range_without_RPBE": [0.0, 0.0, 0.0]}}}, "in_rev-vdW-DF2": {"apart": {"Al(CH3CH(CH2)CH3)2(Me-amd)*": "Al to 3 Al and 1 Ru; C to 1 Al; N to 1 Al (×2)", "Al(CH3CH(CH2)CH3)2*": "Al to 4 Al and 1 Ru; C to 1 Al", "Me-amd*": "N to 1 Al (×2)"}, "along_the_path": {"before": {"eV_against_the_top_on_the_structures_mesh": 0.0, "parting_Al1–N38_Å": 2.39, "bonded": "Al to 1 Al; N to 1 Al (×2)"}, "top": {"eV_against_the_top_on_the_structures_mesh": 0.0, "parting_Al1–N38_Å": 2.39, "bonded": "Al to 1 Al; N to 1 Al (×2)"}, "after": {"eV_against_the_top_on_the_structures_mesh": -0.05, "parting_Al1–N38_Å": 3.46, "bonded": "Al to 1 Al; N to 1 Al (×2)"}}, "at_the_top": {"bonds_to_the_slab_Å": {"Al1–Al(s)": [2.59], "N32–Al(s)": [2.0], "N38–Al(s)": [2.07]}, "own_bonds_Å": {"Al1–C2": 2.02, "C2–C5": 1.54, "C5–C7": 1.53, "C5–C11": 1.53, "Al1–C15": 2.03, "C15–C18": 1.54, "C18–C20": 1.53, "C18–C24": 1.53, "C28–N32": 1.47, "N32–C33": 1.32, "C33–C34": 1.51, "Al1–N38": 2.39, "C33–N38": 1.38, "N38–C39": 1.48}, "bader_charge_e": -1.4, "bader_charges_e": {"Al1": 1.26, "C2": -0.63, "C5": 0.08, "C7": 0.02, "C11": 0.01, "C15": -0.62, "C18": 0.08, "C20": 0.02, "C24": 0.01, "C28": 0.31, "N32": -1.33, "C33": 0.97, "C34": 0.01, "N38": -1.37, "C39": 0.3}, "work_function_eV": {"clean": 3.39, "with_it": 3.21}, "largest_move_of_a_slab_atom_Å": 0.21, "wavenumbers_cm-1": "33 37 43 46 56 59 72 75 84 95 114 124 135 153 158 178 195 202 219 235 239 241 251 262 268 278 303 330 340 351 371 380 390 408 420 461 514 556 570 589 605 607 652 794 799 799 881 889 926 934 935 936 941 989 999 1003 1013 1032 1037 1079 1083 1095 1102 1128 1133 1142 1146 1150 1168 1189 1234 1276 1281 1300 1300 1333 1339 1353 1354 1357 1371 1389 1391 1401 1412 1417 1421 1427 1428 1430 1434 1435 1440 1443 1444 1448 1449 1466 1514 2625 2788 2857 2886 2893 2897 2903 2906 2909 2913 2944 2949 2958 2959 2962 2968 2970 2971 2972 2975 2978 2982 2989 2994 2998 3012 3083", "structure_Å": "Al1 0.00 0.00 2.71; C2 -1.47 -0.95 3.73; H3 -1.55 -2.01 3.44; H4 -1.23 -0.94 4.82; C5 -2.86 -0.30 3.53; H6 -3.09 -0.35 2.45; C7 -3.96 -1.07 4.26; H8 -3.98 -2.13 3.95; H9 -4.96 -0.64 4.06; H10 -3.79 -1.05 5.35; C11 -2.86 1.17 3.93; H12 -3.86 1.63 3.81; H13 -2.16 1.76 3.31; H14 -2.56 1.30 4.98; C15 1.05 1.24 3.93; H16 1.92 0.72 4.37; H17 0.38 1.45 4.78; C18 1.52 2.59 3.34; H19 1.77 2.42 2.25; C20 2.79 3.13 3.98; H21 3.12 4.07 3.52; H22 3.62 2.41 3.89; H23 2.63 3.31 5.06; C24 0.41 3.63 3.37; H25 0.74 4.59 2.92; H26 -0.49 3.29 2.82; H27 0.11 3.84 4.41; C28 -0.78 -4.51 2.91; H29 -1.04 -4.15 3.92; H30 -1.72 -4.67 2.37; H31 -0.27 -5.49 2.99; N32 0.02 -3.53 2.15; C33 0.96 -2.86 2.80; C34 1.42 -3.30 4.17; H35 2.51 -3.45 4.16; H36 1.20 -2.54 4.93; H37 0.96 -4.24 4.48; N38 1.56 -1.75 2.24; C39 2.82 -1.32 2.89; H40 3.11 -0.34 2.47; H41 2.72 -1.19 3.97; H42 3.64 -2.03 2.68; Al(s) -0.35 0.59 0.21; Al(s) -0.29 -3.58 0.18; Al(s) 1.72 -1.53 0.19"}}, "notes": ["Whatever has over nine atoms other than H is in a wider cell than the rest. Each energy is taken against its own cell's clean slab.", "In RPBE the reactant lies above the free molecule at this structure, so that method's rates here mean little.", "No barrier was sought between the gas and its adsorbed state."], "run_times": ["a search for a fragment's poses with the learned potential PET-MAD (168 atoms): 2,331 s on 16 vCPUs (Intel Xeon).", "a search for a step's saddles with the learned potential PET-MAD (168 atoms): 3,570 s on 16 vCPUs (AMD EPYC).", "rev-vdW-DF2 search for a saddle and its ends in our DFT code, with the learned potential PET-MAD choosing the steps, 2 runs (168 atoms): 195 to 4,222 s each on 16 vCPUs (AMD EPYC).", "rev-vdW-DF2 relaxation of a slab in our DFT code (126 atoms): 84 s on 16 vCPUs (AMD EPYC).", "rev-vdW-DF2 single point on a slab in our DFT code, with a search for lower electronic states, 3 runs (126 to 168 atoms): 59 to 556 s each on 16 vCPUs (AMD EPYC, Intel Xeon).", "r²SCAN+rVV10 single point on a slab in our DFT code, with a search for lower electronic states, 2 runs (126 to 168 atoms): 273 to 624 s each on 16 vCPUs (AMD EPYC, Intel Xeon).", "optB88-vdW single point on a slab in our DFT code, with a search for lower electronic states, 2 runs (126 to 168 atoms): 100 to 145 s each on 16 vCPUs (AMD EPYC).", "RPBE single point on a slab in our DFT code, with a search for lower electronic states, 2 runs (126 to 168 atoms): 68 to 87 s each on 16 vCPUs (AMD EPYC).", "searches for saddles and their ends with a learned potential, and not DFT (168 atoms): 28 s on one shared H100.", "rev-vdW-DF2 force constants of an adsorbate by finite differences in our DFT code, 7 runs (168 atoms): 1,121 to 3,923 s each on 16 vCPUs (AMD EPYC, Intel Xeon)."]}